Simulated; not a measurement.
{"formula": "IrPdGe2", "space_group": "P2_1/m", "property": "plasma frequency and Fermi velocity", "method": {"name": "r²SCAN", "program": "The DFT code and BoltzTraP2 26.3.1", "known_error": "In our tests on 28 metals, its plasma frequencies missed the measured ones by 13% in the median and were mostly too high, most of all in the magnets Fe and FeSn, at 1.7 and 2.6 times the measured."}, "notes": ["BoltzTraP2 interpolated the bands from 1160 irreducible k-points. The sums over the Fermi surface are at 300 K, without spin–orbit coupling. The plasma frequency is Drude's, unscreened. All electrons are taken to have one mean free path λ, which isn't calculated. Correlations that make electrons heavier are left out."], "caution": "The crystal's structure or ground state is in some doubt; see the notes after the results.", "values": {"plasma_frequency_eV": 3.82, "rms_fermi_velocity_1e5_m_per_s": 6.64, "resistivity_times_mean_free_path_1e-16_ohm_m2": 24.3, "lowest_plasma_frequency_eV": 2.81, "highest_plasma_frequency_eV": 5.1, "resistivity_times_mean_free_path_along_best_axis_1e-16_ohm_m2": 14.1, "resistivity_times_mean_free_path_along_worst_axis_1e-16_ohm_m2": 43.4}, "structure": {"cell": {"a": 5.572, "b": 3.657, "c": 6.242, "beta": 90.4}, "sites": [["Ir", "2e", 0.0016, 0.25, 0.3001], ["Pd", "2e", 0.5027, 0.25, 0.2], ["Ge", "2e", 0.1745, 0.25, 0.9192], ["Ge", "2e", 0.7045, 0.25, 0.5856]], "relaxed_in": "r²SCAN", "starting_structure": "a calculated one from the Open Quantum Materials Database"}, "ground_state": {"method": "r²SCAN", "program": "dft", "energy_above_hull_meV_per_atom": 0, "magnetic_order": "none"}, "notes_on_the_results": {"notes": ["The plasma frequency is 5.10 eV along b, 3.15 at 4° from the normal to the ab plane and 2.81 at 4° from a, with a root mean square of 3.82. On their own k-mesh, these sums have 0.20 states per eV and atom at the Fermi level.", "The resistivity times λ is 14.1 × 10⁻¹⁶ Ω m² along b, 34.0 at 3° from c and 43.4 at 3° from the normal to the bc plane, with a harmonic mean of 24.3.", "The remaining notes are on the crystal's structure and ground state.", "Learned potentials relaxed some other structures of this formula and put them higher, and DFT didn't calculate them, so one may still be lower."]}, "run_times": {"this_property": ["r²SCAN single point with band energies, 5 runs (8 atoms, 360 k-points): from 11 s (bands at 438 k-points) to 18 s (bands at 1,160 k-points) on 16 vCPUs (AMD EPYC), summing to 70 s.", "BoltzTraP2, band interpolation and Boltzmann transport, 3 runs (8 atoms, 4 bands): from 4 s (155 irreducible k-points) to 11 s (1,160 irreducible k-points) on 4 vCPUs (AMD EPYC), summing to 20 s.", "Together these used 20 vCPU-minutes."]}}